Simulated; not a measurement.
{"formula": "LiCuBr2", "space_group": "I-42d", "property": "band gap", "method": {"name": "HSE06, without phonons or spin–orbit coupling, but for the values that name the coupling", "program": "dft", "known_error": "In our tests on 80 compounds of Cu or Ag, HSE06 missed the measured gap by 0.35 eV on average, and was usually too narrow."}, "notes": ["The remaining notes are on the crystal's structure and ground state.", "r²SCAN binds monovalent Cu in halides too weakly against divalent Cu and the metal, by 0.3 to 0.5 eV for each Cu atom in our tests against measurement. So it makes the real CuCl, CuBr and CuI unstable, and halides with less Cu too stable."], "values": {"band_gap_eV": 3.49, "gap_type": "direct", "valence_top_at": "Γ", "conduction_bottom_at": "Γ", "least_direct_gap_eV": 3.49, "band_gap_with_spin_orbit_eV": 3.47}, "structure": {"cell": {"a": 5.739, "c": 11.521}, "sites": [["Li", "4a", 0, 0, 0], ["Cu", "4b", 0, 0, 0.5], ["Br", "8d", 0.2601, 0.25, 0.125]], "relaxed_in": "r²SCAN", "starting_structure": "a calculated one from the Alexandria database"}, "ground_state": {"method": "r²SCAN", "program": "dft", "energy_above_hull_meV_per_atom": 30, "band_gap_eV": 2.18, "magnetic_order": "none"}, "notes_on_the_results": {"notes": ["The gap with spin–orbit coupling is HSE06's, less the 0.02 eV that the coupling takes from the gap in r²SCAN on this structure."]}, "run_times": {"this_property": ["HSE06 single point with band energies (8 atoms, 75 k-points, bands at 4 k-points): 19 s on 16 vCPUs (Intel Xeon).", "r²SCAN+SOC single point with band energies (8 atoms, 75 k-points, with a search for the band edges over many further k-points): 21 s on 16 vCPUs (Intel Xeon).", "Together these used 11 vCPU-minutes.", "Of these, the runs added for a study of the band edges with spin–orbit coupling (methods run: r²SCAN+SOC) used 5.6 vCPU-minutes.", "A calculation may also rest on runs that weren't added for it."]}}